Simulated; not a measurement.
{"formula": "CsHg2F8", "space_group": "Immm", "property": "band gap", "method": {"name": "HSE06, without phonons or spin–orbit coupling", "program": "dft", "known_error": "In our tests HSE06 left no gap in two magnets that are measured to have one of about 1 eV or more."}, "notes": ["The calculation keeps the crystal's symmetry, so it could miss a gap that needs orbitals or charges to order, or atoms to pair.", "The remaining notes are on the crystal's structure and ground state.", "Without a U, r²SCAN can turn an insulating oxide or halide with moments into a metal.", "r²SCAN can give a metal moments that are too large, or that the real one lacks, and can choose the wrong order."], "caution": "The crystal's structure or ground state is in some doubt; see the notes after the results.", "values": {"band_gap_eV": 0.0, "sizes_of_the_largest_moments_within_atomic_spheres_μB": {"Hg": 0.18}}, "structure": {"cell": {"a": 5.063, "b": 6.335, "c": 13.766}, "sites": [["Cs", "2a", 0, 0, 0], ["Hg", "4j", 0.5, 0, 0.2653], ["F", "4j", 0.5, 0, 0.1216], ["F", "4j", 0.5, 0, 0.4078], ["F", "8l", 0, 0.1852, 0.2317]], "relaxed_in": "r²SCAN", "starting_structure": "a guess, made by putting other elements into another crystal's structure, and relaxing or resizing it with learned potentials"}, "ground_state": {"method": "r²SCAN", "program": "dft", "energy_above_hull_meV_per_atom": 0, "band_gap_eV": 0.0, "band_gap_with_spin_orbit_eV": 0.0, "magnetic_order": "antiferromagnetic", "kind_of_order_is_decided_in_this_method": false}, "notes_on_the_results": {"notes": ["The remaining notes are on the crystal's structure and ground state.", "The crystal's relaxation moved far from the starting structure.", "The crystal's relaxation began in space group C2 with 11 atoms in the primitive cell, and ended within 0.03 Å of the higher symmetry of space group Immm.", "The magnetic order is undecided, since the lowest states are too close to rank with confidence.", "The ground state's Fermi level lies about 0.4 eV above a gap of about 1.4 eV, with 2 electrons between them for every 22 atoms."]}, "run_times": {"this_property": ["HSE06 single point with band energies (22 atoms, 40 k-points, bands at 7 k-points, spin-polarised): 1.9 min on 32 vCPUs (Intel Xeon)."]}}